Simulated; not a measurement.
{"formula": "Sr4GeS5", "space_group": "I4", "property": "electric field gradients and quadrupole couplings", "method": {"name": "r²SCAN+rVV10", "program": "dft", "known_error": "In our tests on 74 crystals, 83 quadrupole couplings of various elements lay typically 10% from the measured ones, and within 25% four times in five, though small ones can be far off."}, "notes": ["The gradients are for atoms at rest. Vzz is the tensor's principal value of largest size. A coupling is the size of eQVzz/h, for the isotope's tabulated quadrupole moment Q (Stone, IAEA, INDC(NDS)-0833, 2021). A site's number counts its element's sites in the structure's order.", "The remaining notes are on the crystal's structure and ground state.", "The gap in r²SCAN+rVV10 is typically 20 to 30% too narrow, by our tests."], "structure": {"cell": {"a": 9.37, "c": 5.976}, "sites": [["Sr", "8c", 0.1006, 0.2996, 0], ["Ge", "2a", 0, 0, 0.4682], ["S", "2a", 0, 0, 0.0734], ["S", "8c", 0.0974, 0.2937, 0.4987]], "relaxed_in": "r²SCAN+rVV10", "starting_structure": "a calculated one from the Alexandria database"}, "values": {"sites": {"Sr": {"Vzz_1e21_V_per_m2": -1.24, "asymmetry": 0.71, "isotope": "87Sr", "quadrupole_coupling_size_MHz": 9.15, "highest_NQR_line_MHz": 1.46}, "Ge": {"Vzz_1e21_V_per_m2": -15.0, "asymmetry": 0.0, "isotope": "73Ge", "quadrupole_coupling_size_MHz": 71.1, "highest_NQR_line_MHz": 11.9}, "S1": {"Vzz_1e21_V_per_m2": 9.51, "asymmetry": 0.0, "Vzz_axis": "along c (towards a neighbouring Ge)", "isotope": "33S", "quadrupole_coupling_size_MHz": 16.0, "highest_NQR_line_MHz": 7.98}, "S2": {"Vzz_1e21_V_per_m2": 4.28, "asymmetry": 0.04, "Vzz_axis": "at right angles to c (along its bonds to Ge and Sr)", "isotope": "33S", "quadrupole_coupling_size_MHz": 7.18, "highest_NQR_line_MHz": 3.59}}}, "ground_state": {"method": "r²SCAN+rVV10", "program": "dft", "energy_above_hull_meV_per_atom": 69, "magnetic_order": "none"}, "notes_on_the_results": {"notes": ["By Löwdin's projections, S1's p orbital along the axis of Vzz holds 1.38 electrons, and the two across it 1.66 each on average; S2's p orbital along the axis of Vzz holds 1.53 electrons, and the two across it 1.64 each on average. These counts move charge from anions to cations, so they compare only between sites with like neighbours, and to about 0.03 electron. In our tests such counts followed large changes of a gradient, but not always those of about 10%."]}, "run_times": {"this_property": ["r²SCAN+rVV10 single point with electric field gradients (10 atoms, 160 k-points): 23 s on 4 vCPUs (AMD EPYC).", "r²SCAN+rVV10 single point (10 atoms, 160 k-points): 27 s on 4 vCPUs (AMD EPYC).", "Together these used 3.3 vCPU-minutes."]}}